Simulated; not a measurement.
{"formula": "Rb3CeY2O6", "space_group": "C2/m", "property": "relaxed structure and formation energy", "method": {"name": "r²SCAN+U (U = 1 eV on Ce)", "program": "dft", "known_error": "On oxides and halides of Ce and uranium in our tests, it missed measured formation enthalpies by 0.04 eV per atom on average."}, "notes": ["A learned potential took the relaxation's first steps, and DFT finished it. No distortion of lower symmetry was looked for, except any that an order of spins or orbitals brings, so the crystal may be unstable against one.", "The hull is built from a list of measured and predicted phases of these elements, in the same method. Most of those were relaxed by a learned potential and then loosely by DFT, which in a few left the potential's cell as it was.", "The energies of the metals with a U, and of O₂, F₂ and Cl₂, each have a shift that is fitted to measured formation enthalpies.", "A label such as Rb1 counts that element's sites, in the structure's order.", "The formation energy is relative to bcc Rb, Ce's fitted energy, hcp Y (ferromagnetic in r²SCAN, unlike the real metal; the moments lower that metal by about 40 meV per Y atom) and O₂'s fitted energy.", "Our list of phases has no other structure of this formula, so none was compared.", "The electrons with a U may settle in several states, and this is the lowest that a search found in this cell. The moment on Ce is the spin alone, without the orbital moment, which opposes the spin and is usually larger.", "In our tests on UO₂, CeO₂ and CeF₃, the gap in r²SCAN+U was about 1 to 3 eV too narrow (against the measured gaps in Chen and Kaltsoyannis, J. Phys. Chem. C 126, 11426, 2022; Lukens et al., Chemical Science, 2023; and Itoh et al., Journal of Luminescence, 2009).", "r²SCAN+U can choose the wrong magnetic order, or give one to a crystal that really has none."], "caution": "Some of these results are doubtful; see the notes after them.", "structure": {"cell": {"a": 6.146, "b": 10.646, "c": 6.83, "beta": 107.45}, "sites": [["Rb", "2a", 0, 0, 0], ["Rb", "4g", 0, 0.3328, 0], ["Ce", "2d", 0, 0.5, 0.5], ["Y", "4h", 0, 0.1666, 0.5], ["O", "4i", 0.214, 0, 0.6773], ["O", "8j", 0.2318, 0.3274, 0.6776]], "relaxed_in": "r²SCAN+U (U = 1 eV on Ce)", "before_relaxation": {"source": "a calculated one from the Alexandria database", "space_group": "C2/m", "cell": {"a": 6.187, "b": 10.716, "c": 6.891, "beta": 107.42}, "sites": [["Rb", "2a", 0, 0, 0], ["Rb", "4g", 0, 0.3327, 0], ["Ce", "2d", 0, 0.5, 0.5], ["Y", "4h", 0, 0.1666, 0.5], ["O", "4i", 0.218, 0, 0.6758], ["O", "8j", 0.229, 0.3297, 0.676]]}}, "values": {"formation_energy_eV_per_atom": -2.992, "energy_above_hull_meV_per_atom": 7, "band_gap_eV": 0.99, "gap_is_direct": true, "least_direct_gap_eV": 0.99, "density_g_per_cm3": 5.22, "volume_Å3_per_atom": 17.76, "magnetic_order": "ferromagnetic", "kind_of_order_is_decided_in_this_method": false, "net_moment_μB_per_formula_unit": 1.0, "dimensions_of_bonding": 3, "is_polar": false, "nearest_neighbours_Å": {"Y–O": 2.32, "Ce–O": 2.42, "Rb–O": 2.88}, "neighbours": {"Rb1": "6 O (2 at 2.89 and 4 at 2.96 Å)", "Rb2": "6 O (2 at 2.88, 2 at 2.96 and 2 at 2.97 Å)", "Ce": "6 O at 2.42 Å [CeO₆ octahedron, angles 81 to 99°]", "Y": "6 O at 2.32 Å [YO₆ octahedron, angles 80 to 97°]", "O1": "2 Y at 2.32 Å, 1 Ce at 2.42 Å and 3 Rb (1 at 2.89 and 2 at 2.97 Å)", "O2": "2 Y at 2.32 Å, 1 Ce at 2.42 Å and 3 Rb (1 at 2.88 and 2 at 2.96 Å)"}, "shortest_distances_of_other_pairs_Å": {"Rb–Rb": 3.54, "Y–Y": 3.55, "Ce–Y": 3.55, "Rb–Y": 3.85, "Rb–Ce": 3.85}, "lowest_mixture_of_other_formulas": [{"formula": "RbYO2", "space_group": "P6_3/mmc", "share_of_atoms": 0.667, "formation_energy_eV_per_atom": -3.031, "structure_is_by_analogy": true}, {"formula": "RbCeO2", "space_group": "R-3m", "share_of_atoms": 0.333, "formation_energy_eV_per_atom": -2.936, "structure_is_by_analogy": true}], "energy_above_that_mixture_meV_per_atom": 7}, "notes_on_the_results": {"notes": ["The lowest orders that were compared lie within 1 meV per magnetic atom of each other, so in this method the crystal would order only below about 10 K, if at all, unless other pairs of spins couple more strongly.", "Through its 6 O, Ce shares edges with 6 Y. Through its 6 O, Y shares edges with 3 Ce and 3 Y. That count leaves out Rb.", "The magnetic order is undecided, since the lowest states are too close to rank with confidence.", "Occupations of the f shells' natural orbitals, out of 1 for each spin, with U = 1 eV on Ce: Ce, majority 0.98, 0.05, 0.03 × 2, 0.01 × 3 and minority 0.04, 0.02 × 2, 0.01 × 3, 0.00.", "The band gap is direct, at the zone-boundary point k = (0, 1, 0). Both edges of the gap belong to the majority spin. The valence bands are as high at Γ, to within 0.01 eV. Here k is in the reciprocal axes of the conventional cell."]}, "run_times": {"relaxation_and_ground_state": ["The learned potential PET-MAD, first guess at the structure, which DFT may not use (12 atoms): 11 s on 4 vCPUs (AMD EPYC).", "r²SCAN+U single point, 10 runs: from 15 s (12 atoms, 3×3×3 k-mesh, spin-polarised, light settings) to 85 s (24 atoms, 24 k-points, spin-polarised, light settings) on 4 vCPUs (Intel Xeon), summing to 6.4 min.", "r²SCAN+U single point, 7 runs (spin-polarised): from 26 s (24 atoms, 32 k-points, light settings) to 75 s (24 atoms, 96 k-points) on 16 vCPUs (Intel Xeon), summing to 4.7 min.", "r²SCAN+U search for the lowest filling of the orbitals, 2 runs (12 atoms, 18 k-points, spin-polarised, light settings): 13 to 22 s each on 4 vCPUs (Intel Xeon).", "r²SCAN+U relaxation (12 atoms, 100 k-points, spin-polarised, 6 steps): 82 s on 16 vCPUs (Intel Xeon).", "r²SCAN+U single point with band energies, 3 runs (12 atoms, 192 k-points, spin-polarised): from 40 s (bands at 49 k-points) to 68 s (bands at 196 k-points) on 16 vCPUs (Intel Xeon), summing to 2.6 min.", "Together these used 2.8 vCPU-hours."]}}